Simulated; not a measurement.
{"formula": "CaZrO3", "space_group": "Pm-3m", "property": "relaxed structure and ground state", "method": {"name": "vdW-DF2", "program": "VASP 6.6.1", "in_general": "The crystal is relaxed with density functional theory in VASP, a plane-wave PAW code, using vdW-DF2, a nonlocal van der Waals functional, with spin. DFT starts from a learned potential's guess (PET-MAD or PET-OMat) where that lies near the starting structure, and from the starting structure too where the guess goes far. A few collinear magnetic orders are tried wherever a moment survives, and the relaxation keeps the starting symmetry unless such an order lowers it. All this is at 0 K, for perfectly ordered crystals, without zero-point energy, spin–orbit coupling or a Hubbard U. VASP gives the energies, forces and stresses, and our own optimiser moves the atoms and the cell, with the stress corrected for the finite cutoff."}, "structure": {"cell": {"a": 4.184}, "sites": [["Ca", "1a", 0, 0, 0], ["Zr", "1b", 0.5, 0.5, 0.5], ["O", "3c", 0, 0.5, 0.5]], "relaxed_in": "vdW-DF2", "starting_structure": "a calculated one from the Materials Project", "before_relaxation": {"space_group": "Pm-3m", "cell": {"a": 4.137}, "sites": [["Ca", "1a", 0, 0, 0], ["Zr", "1b", 0.5, 0.5, 0.5], ["O", "3c", 0, 0.5, 0.5]]}}, "values": {"volume_Å3_per_atom": 14.65, "density_g_per_cm3": 4.06, "formation_energy_eV_per_atom": -3.496, "band_gap_eV": 3.33, "least_direct_gap_eV": 3.71, "magnetic_order": "none"}, "notes_on_the_results": {"notes": ["Relaxed CaZrO₃: space group Pm-3m, 5 atoms in the primitive cell, 14.65 Å³ per atom, 4.06 g/cm³", "Neighbours: Ca has 12 O at 2.96 Å [CaO₁₂ cuboctahedron]. Zr has 6 O at 2.09 Å [ZrO₆ octahedron]. O has 2 Zr at 2.09 Å (180° apart) and 4 Ca at 2.96 Å. The shortest Ca–Zr distance is 3.62 Å.", "Formation energy: −3.496 eV per atom, from fcc Ca (space group Fm-3m), hcp Zr (space group P6_3/mmc) and O₂ molecules.", "Magnetism: no moments survive from a start with parallel spins.", "Band gap (vdW-DF2): 3.33 eV, indirect, from R to Γ. The least direct gap is 3.71 eV, at Γ."], "on_the_method": {"caveats": ["At room temperature the crystal is orthorhombic, so a measurement may be of that form and not of this one."]}}, "run_times": {"this_calculation": ["The learned potential PET-MAD, first guess at the structure, which DFT may not use (5 atoms): 21 s on 4 vCPUs (AMD EPYC).", "VASP, vdW-DF2 single point, 2 runs (5 atoms): 17 s (256 k-points) and 18 s (54 k-points, spin-polarised, light settings) on 16 vCPUs (AMD EPYC).", "The learned potential PET-OMat, finite-difference Hessian to precondition DFT's relaxation (5 atoms): 8 s on 4 vCPUs (Intel Xeon).", "VASP, vdW-DF2 relaxation (5 atoms, 54 k-points, 3 steps): 27 s on 16 vCPUs (AMD EPYC).", "VASP, vdW-DF2 single point with band energies (5 atoms, 128 k-points, bands at 52 k-points): 25 s on 16 vCPUs (Intel Xeon).", "Together these used 25 vCPU-minutes."]}}